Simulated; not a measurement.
{"formula": "YMnO3", "space_group": "P6_3cm", "property": "relaxed structure and ground state", "method": {"name": "revPBE+D3", "program": "dft", "in_general": "The crystal is relaxed with density functional theory in a plane-wave PAW code, using revPBE+D3, with spin. That is revPBE, a GGA functional, with the D3(BJ) correction for dispersion forces. DFT starts from a learned potential's guess (PET-MAD or PET-OMat) where that lies near the starting structure, and from the starting structure too where the guess goes far. A few collinear magnetic orders are tried wherever a moment survives, and the relaxation keeps the starting symmetry unless such an order lowers it. All this is at 0 K, for perfectly ordered crystals, without zero-point energy, spin–orbit coupling or a Hubbard U."}, "values": {"volume_Å3_per_atom": 12.38, "density_g_per_cm3": 5.15, "formation_energy_eV_per_atom": -2.65, "band_gap_eV": 0.65, "least_direct_gap_eV": 0.65, "magnetic_order": "antiferromagnetic", "net_spin_moment_μB_per_formula_unit": 0.0, "largest_atomic_spin_moment_μB": 3.06}, "structure": {"cell": {"a": 6.106, "c": 11.502}, "sites": [["Y", "2a", 0, 0, 0], ["Y", "4b", "1/3", "2/3", 0.0474], ["Mn", "6c", 0.3341, 0, 0.2775], ["O", "2a", 0, 0, 0.2999], ["O", "4b", "1/3", "2/3", 0.2588], ["O", "6c", 0.3046, 0, 0.1146], ["O", "6c", 0.3615, 0, 0.44]], "relaxed_in": "revPBE+D3", "starting_structure": "a measured one from the Crystallography Open Database", "before_relaxation": {"space_group": "P6_3cm", "cell": {"a": 6.139, "c": 11.407}, "sites": [["Y", "2a", 0, 0, 0], ["Y", "4b", "1/3", "2/3", 0.0408], ["Mn", "6c", 0.3352, 0, 0.2743], ["O", "2a", 0, 0, 0.2961], ["O", "4b", "1/3", "2/3", 0.2557], ["O", "6c", 0.3083, 0, 0.1116], ["O", "6c", 0.3587, 0, 0.4371]]}}, "measured": ["Measured at 293 K: a = 6.139 Å and c = 11.407 Å (Acta Crystallographica C, 2001; COD 2011820). The relaxed volume is 0.2% smaller. In the measured cell, the relaxed fractional coordinates put every atom within 0.04 Å of its measured place."], "notes_on_the_results": {"notes": ["Relaxed YMnO₃: space group P6_3cm, 30 atoms in the primitive cell, 12.38 Å³ per atom, 5.15 g/cm³", "Neighbours: Y1 and Y2 have 7 O at 2.26 to 2.43 Å. Mn has 5 O (2 at 1.88, 2 at 2.04 and 1 at 2.06 Å) [MnO₅ trigonal bipyramid]. O1 and O2 have 3 Mn at 2.04 to 2.06 Å and 1 Y at 2.30 to 2.43 Å. O3 and O4 have 1 Mn at 1.88 Å and 3 Y at 2.26 to 2.31 Å. The shortest Y–Mn distance is 3.27 Å, Mn–Mn 3.52 Å and Y–Y 3.53 Å.", "Formation energy: −2.650 eV per atom, from hcp Y (space group P6_3/mmc), antiferromagnetic γ-Mn (space group I4/mmm, not its usual form) and O₂ molecules.", "Magnetism: undecided, since the lowest states are too close to rank with confidence. One has a net moment of 1.3 μB per formula unit, and the results here are for another, which is antiferromagnetic, with no net moment. Spins are opposed in 2/3 of the Mn–Mn pairs at 3.53 Å. The moments within atomic spheres, whose radii are about 0.4 of each atom's shortest bond and so grow with it, are Mn ±3.06 and ±2.96; O4 ±0.03 μB.", "This is the lowest state found from 13 collinear starts. On the structure relaxed from parallel spins, rougher runs with fewer k-points give the states these energies in meV per Mn, by the share of Mn–Mn pairs that are opposed: this order (2/3 at 3.55 Å and 5/9 at 6.09 Å), −58; 2/3 at 3.55 Å and 4/9 at 6.09 Å, −58; 2/3 at 3.55 Å and 2/3 at 6.09 Å, −54; 4/9 at 3.55 Å and 2/9 at 6.09 Å, −34; parallel, 0. With each relaxed and with the full k-points, this state lies 62 meV per Mn below parallel spins. The list leaves out further states, from −34 up. In the list, the state at 0 is a metal.", "Band gap (revPBE+D3): 0.65 eV, direct, at Γ. The valence bands are as high at a point near k = (0.3, 0, 0.45), to within 0.01 eV. Here k is in the reciprocal axes of the conventional cell."]}, "run_times": {"this_calculation": ["revPBE+D3 single point, 5 runs (30 atoms, spin-polarised): from 29 s (32 k-points) to 46 s (100 k-points, light settings) on 4 vCPUs (AMD EPYC), summing to 3.2 min.", "revPBE+D3 single point, 16 runs (spin-polarised): from 14 s (30 atoms, 75 k-points, light settings) to 1.9 min (60 atoms, 54 k-points, light settings) on 16 vCPUs, summing to 13 min.", "revPBE+D3 relaxation, 4 runs (spin-polarised): from 31 s (30 atoms, 75 k-points, 5 steps) to 64 s (60 atoms, 24 k-points, 6 steps) on 16 vCPUs, summing to 3.0 min.", "revPBE+D3 single point with band energies, 2 runs (30 atoms, 144 k-points, spin-polarised): 1.8 min (bands at 37 k-points) and 4.9 min (bands at 210 k-points) on 16 vCPUs (Intel Xeon).", "s-dftd3, D3 dispersion energies at several volumes (30 atoms): 1 s on 4 vCPUs (AMD EPYC).", "Together these used 6.3 vCPU-hours."]}}